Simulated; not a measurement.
{"formula": "Rh2GaAl", "space_group": "Pmma", "property": "orbital make-up of the electronic states", "method": {"name": "r²SCAN, with Löwdin's projections of the states", "program": "our DFT code", "known_error": "In our tests on 61 crystals, our DFT code and VASP agreed within 0.05 eV on a centre and 1 point on a share nine times in ten, but another choice of orbitals often changes a share by 10 to 60% of itself, and typically moves a centre by 0.1 eV, or by 0.3 for an early metal's d and 0.7 for a metal's p."}, "notes": ["Our DFT code projects the states on free atoms' orbitals, made orthogonal by Löwdin's method, and our own script averages over energy, so counts and shares are approximate.", "A shell's centre is the mean energy of the middle 80% of its filled states, over all its element's atoms, and its marks are the means around their 10% and 90% points. Its count includes its share of the bonds, so a formally empty shell has one too.", "Energies are from the Fermi level, and states are counted down to −12 eV, or −17 for Ga 4s, Ga 4p and Al 3p. A shell may have gaps between its marks, so its centre is a mean and needn't be a level. Weight in a distant band can pull a mark far out, and the centre too.", "Densities of states are of both spins, and are converged to about 5%, except beside narrow peaks and in dips. Those at the Fermi level are averaged over about 0.1 eV, so beside a steep edge they take in its tail.", "The rest of the states lies in shells that aren't named, such as most elements' outer s, or in no orbital, as between the atoms. Most metals' empty p shells aren't projected on, so their neighbours' counts and shares take in part of that weight."], "structure": {"cell": {"a": 4.222, "b": 2.989, "c": 8.466}, "sites": [["Rh", "2e", 0.25, 0, 0.1234], ["Rh", "2e", 0.25, 0, 0.6263], ["Ga", "2f", 0.25, 0.5, 0.3727], ["Al", "2f", 0.25, 0.5, 0.8765]], "relaxed_in": "r²SCAN", "starting_structure": "a calculated one from the Alexandria database"}, "values": {"filled_shells": {"Rh 4d": {"electrons_per_atom": 8.5, "centre_eV": -3.5, "lower_mark_eV": -6.0, "upper_mark_eV": -1.8}, "Ga 4s": {"electrons_per_atom": 1.0, "centre_eV": -8.5, "lower_mark_eV": -10.6, "upper_mark_eV": -5.4}, "Ga 4p": {"electrons_per_atom": 2.1, "centre_eV": -5.02, "lower_mark_eV": -8.8, "upper_mark_eV": -1.9}, "Al 3p": {"electrons_per_atom": 2.0, "centre_eV": -4.96, "lower_mark_eV": -8.6, "upper_mark_eV": -1.9}}, "states_at_the_fermi_level_per_eV_per_atom": 0.27, "mean_states_per_eV_per_atom_in_ranges_from_the_fermi_level": {"−1.5 to 0 eV": 0.2, "−0.3 to 0 eV": 0.2, "0 to 0.3 eV": 0.55, "0 to 1.5 eV": 0.45}, "shares_at_the_fermi_level_percent": {"Rh 4d": 66, "Ga 4p": 14, "Al 3p": 12, "Ga 4s": 1, "the rest": 6}, "states_at_the_fermi_level_per_eV_per_atom_of_its_element": {"Rh 4d": 0.35, "Ga 4s": 0.012, "Ga 4p": 0.15, "Al 3p": 0.13}}, "ground_state": {"method": "r²SCAN", "program": "our DFT code", "energy_above_hull_meV_per_atom": 0, "magnetic_order": "none"}, "notes_on_the_results": {"notes": ["Within 1.5 eV of the Fermi level the density of states, per eV and atom and averaged over about 0.1 eV, is highest (0.78) at +0.30 eV. It stays above half of that from +0.08 to +0.88 eV. Within 1.5 eV of the Fermi level it is lowest (0.15) at −0.50 eV."]}, "run_times": {"this_property": ["Our DFT code, r²SCAN single point with density of states (8 atoms, 540 k-points, 2,816-point k-mesh for the density of states): 12 s on 16 vCPUs (AMD EPYC)."]}}